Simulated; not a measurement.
{"formula": "CsAgMn2Cl6", "space_group": "C2/c", "property": "electric field gradients and quadrupole couplings", "method": {"name": "r²SCAN+U+rVV10 (U = 1.7 eV on Mn)", "program": "dft", "known_error": "In our tests on 74 crystals, none a known magnet or with a U, 83 quadrupole couplings lay typically 10% from the measured ones, but small ones can be far off, and in four salts with nearly degenerate d orbitals Fe's Mössbauer splittings were mostly 1.6 to 3 times too large."}, "notes": ["The gradients are for atoms at rest. Vzz is the tensor's principal value of largest size. A coupling is the size of eQVzz/h, for the isotope's tabulated quadrupole moment Q (Stone, IAEA, INDC(NDS)-0833, 2021). A site's number counts its element's sites in the structure's order.", "The gradients are those of the magnetic state, whose order, uneven filling of the orbitals or slight distortion can give a site a gradient or an asymmetry that the structure's symmetry forbids. Where it makes a site's atoms differ, the largest is given. An NQR line leaves out the hyperfine field of that order, which would split it.", "The remaining notes are on the crystal's structure and ground state.", "In our tests on five chlorides and bromides, the gap in r²SCAN with a U was up to 1.5 eV too narrow.", "r²SCAN+U+rVV10 can choose the wrong magnetic order, or give one to a crystal that really has none."], "caution": "Some of these results are doubtful; see the notes after them.", "values": {"sites": {"Cs": {"Vzz_1e21_V_per_m2": -2.75, "asymmetry": 0.83, "isotope": "133Cs", "quadrupole_coupling_size_MHz": 0.228, "highest_NQR_line_MHz": 0.045}, "Ag": {"Vzz_1e21_V_per_m2": -6.7, "asymmetry": 0.35}, "Mn": {"Vzz_1e21_V_per_m2": 3.07, "asymmetry": 0.97, "isotope": "55Mn", "quadrupole_coupling_size_MHz": 24.5, "highest_NQR_line_MHz": 6.52}, "Cl1": {"Vzz_1e21_V_per_m2": -6.16, "asymmetry": 0.67, "Vzz_axis": "at 81° to its shortest bond (to Mn)", "isotope": "35Cl", "quadrupole_coupling_size_MHz": 12.2, "highest_NQR_line_MHz": 6.52}, "Cl2": {"Vzz_1e21_V_per_m2": 6.53, "asymmetry": 0.9, "Vzz_axis": "at 28° to its shortest bond (to Mn)", "isotope": "35Cl", "quadrupole_coupling_size_MHz": 12.9, "highest_NQR_line_MHz": 7.28}, "Cl3": {"Vzz_1e21_V_per_m2": -5.98, "asymmetry": 0.76, "Vzz_axis": "at 77° to its shortest bond (to Mn)", "isotope": "35Cl", "quadrupole_coupling_size_MHz": 11.8, "highest_NQR_line_MHz": 6.44}}}, "structure": {"cell": {"a": 14.946, "b": 11.911, "c": 6.859, "beta": 114.03}, "sites": [["Cs", "4e", 0, 0.1857, 0.25], ["Ag", "4e", 0, 0.5858, 0.25], ["Mn", "8f", 0.2442, 0.101, 0.9208], ["Cl", "8f", 0.1126, 0.4193, 0.1594], ["Cl", "8f", 0.1482, 0.0196, 0.0988], ["Cl", "8f", 0.1566, 0.2748, 0.7554]], "relaxed_in": "r²SCAN+U+rVV10 (U = 1.7 eV on Mn)", "starting_structure": "a calculated one from the Alexandria database"}, "ground_state": {"method": "r²SCAN+U+rVV10", "program": "dft", "energy_above_hull_meV_per_atom": 59, "magnetic_order": "antiferromagnetic"}, "notes_on_the_results": {"notes": ["By Löwdin's projections, Cl1's p orbital along the axis of Vzz holds 1.91 electrons, and the two across it 1.85 each on average; Cl2's p orbital along the axis of Vzz holds 1.82 electrons, and the two across it 1.89 each on average; Cl3's p orbital along the axis of Vzz holds 1.94 electrons, and the two across it 1.84 each on average. These counts move charge from anions to cations, so they compare only between sites with like neighbours, and to about 0.03 electron. In our tests an imbalance of under 0.2 electron followed the gradient poorly.", "Where the asymmetry is near 1, Vzz's sign and axis say little.", "The remaining notes are on the crystal's structure and ground state.", "The crystal's relaxation moved far from the starting structure."]}, "run_times": {"this_property": ["r²SCAN+U+rVV10 single point with electric field gradients (20 atoms, 80 k-points, spin-polarised): 74 s on 16 vCPUs (Intel Xeon).", "r²SCAN+U+rVV10 single point (20 atoms, 80 k-points, spin-polarised): 57 s on 16 vCPUs (AMD EPYC).", "Together these used 35 vCPU-minutes."]}}